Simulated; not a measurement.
{"formula": "PbMo3(BO3)4", "space_group": "C2", "property": "magnetic ground state among collinear orders", "method": {"name": "r²SCAN+U (U = 2.7 eV on Mo)", "program": "dft", "known_error": "On oxides and halides with a U in our tests, it told rightly whether a magnet has a net moment or is an antiferromagnet in 158 of 184, missed measured ordered moments by 0.3 μB on average, and gave an order to 10 of 11 that really have none. Its competing phases and elements may have used any of our builds. Put on one zero, their energies agreed within 0.13 meV per atom in nine of ten, but about one magnetic run in fifty ended in another state."}, "notes": ["The moments are spins alone, and a site's is that within a sphere whose radius is about 0.4 of its atom's shortest bond. That holds only a third to three quarters of a 4d or 5d ion's spin.", "A label such as Mo1 counts that element's sites, in the structure's order.", "The values with spin–orbit coupling rest on a further run, with no atom moved and the spins started along c. All the others leave it out.", "The gap in r²SCAN+U may be too narrow, but a U on Mo or W can also open a gap in a crystal that is really a metal.", "With a U, an order of the d orbitals can distort a crystal far more than it really does."], "caution": "Some of these results are doubtful; see the notes after them.", "structure": {"cell": {"a": 7.797, "b": 9.812, "c": 6.327, "beta": 111.86}, "sites": [["Pb", "2a", 0, 0, 0], ["Mo", "2a", 0, 0.4415, 0], ["Mo", "4c", 0.2239, 0.7751, 0.5555], ["B", "2b", 0, 0.0556, 0.5], ["B", "2b", 0, 0.4981, 0.5], ["B", "4c", 0.2202, 0.7208, 0.0613], ["O", "2b", 0, 0.6373, 0.5], ["O", "2b", 0, 0.9143, 0.5], ["O", "4c", 0.0633, 0.4274, 0.3544], ["O", "4c", 0.0816, 0.1208, 0.3721], ["O", "4c", 0.1726, 0.7926, 0.2114], ["O", "4c", 0.1881, 0.5833, 0.0216], ["O", "4c", 0.1992, 0.2909, 0.0731]], "relaxed_in": "r²SCAN+U (U = 2.7 eV on Mo)", "starting_structure": "a calculated one from the Alexandria database"}, "values": {"magnetic_order": "antiferromagnetic", "kind_of_order_is_decided_in_this_method": true, "net_moment_μB_per_formula_unit": 0.0, "site_moments_μB": {"Mo1": [1.13, -1.13], "Mo2": [1.71, -1.71]}, "with_spin_orbit": {"sizes_of_spin_moments_μB": {"Mo": {"from": 1.13, "to": 1.71}}}, "without_it_on_the_same_k_points": {"sizes_of_spin_moments_μB": {"Mo": {"from": 1.13, "to": 1.71}}}, "list_of_orders_from_another_structure_or_filling": [{"order": "parallel spins", "energy_meV_per_magnetic_atom": 0}, {"order": "spins opposed in none of the Mo–Mo pairs at 3.31 Å and 2/3 at 4.61 Å", "energy_meV_per_magnetic_atom": 14.7}, {"order": "spins opposed in 1/6 of the Mo–Mo pairs at 3.31 Å and 1/6 at 4.61 Å", "energy_meV_per_magnetic_atom": 14.8}, {"order": "spins opposed in 1/3 of the Mo–Mo pairs at 3.31 Å and 1/3 at 4.61 Å", "energy_meV_per_magnetic_atom": 23}, {"order": "the ground state's order (spins opposed in all of the Mo–Mo pairs at 3.31 Å and 1/3 at 4.61 Å)", "energy_meV_per_magnetic_atom": 60}]}, "ground_state": {"method": "r²SCAN+U", "program": "dft", "energy_above_hull_meV_per_atom": 53}, "notes_on_the_results": {"notes": ["By their coarse meshes of k-points, the list's energies can be several meV off.", "The runs in the list of orders had another structure, spin state or filling of the orbitals than the ground state, so their energies don't measure the coupling of its spins.", "The crystal's relaxation began in space group R32 with 20 atoms in the primitive cell, and didn't keep that symmetry.", "Spins are opposed in all of the Mo1–Mo2 pairs at 3.27 Å and in all of the Mo2–Mo2 pairs at 3.30 Å.", "This is the lowest state found from ten collinear starts. The list's distances and energies, per Mo, are from rougher runs with fewer k-points, on the structure to which parallel spins first relaxed. With the two compared states relaxed and with the full k-points, this state lies 6.6 meV per Mo below parallel spins. The list leaves out further states, from +29 up.", "This order ends lower than in the list, after a relaxation that shifts atoms by up to 0.10 Å.", "Parallel spins gain 36 meV per Mo by a distortion that changes the crystal's symmetry, to which an opposed order led, and the comparison allows for that.", "The electrons with a U may settle in several states, and this is the lowest that a search found in this cell. The orbitals with a U have less symmetry than the starting structure, and the atoms were free to follow.", "A U works against bonds between atoms of Mo or W, and favours moments in their place. In our tests the U stretched the Mo–Mo pairs of four halides 0.6 to 0.7 Å beyond their measured lengths, which r²SCAN alone missed by 0.2 to 0.3. It stretched two other crystals' by 0.2, and left several as they were. In this crystal, atoms of Mo or W have moments, and their polyhedra share edges or faces. Not all such neighbours really bond. But if these do, their moments, their couplings and the gap may be false, and a form with shorter bonds may be more stable. An oxide may also seem much more stable than it is: of 36 with such moments, the U lowered the energy above the hull in 28, and by over 100 meV per atom in 11."]}}